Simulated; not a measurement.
{"material": "amorphous SiO₂/largely crystalline HfO₂ with an oxide layer of 50% Tb and 50% W", "family": "dipole layers between amorphous silica and largely crystalline hafnia", "design": {"dopant": "W", "codopant": "Tb", "share": 50}, "added_cations_1e14_per_cm2": {"Tb": 3.63, "W": 3.63}, "method": "Learned potentials made this structure. NEP89 quenched the two films, and PET-MAD relaxed them, and then, with every mass set to 25 u, melted the middle of the stack at 5000 K, held it at 3200 K for 4.5 ps, cooled it to 1400 K in 9 ps and then to 100 K, and relaxed it. r²SCAN in our DFT code at 500 eV (PAW, Γ point, dipole correction) then relaxed it for up to 12 steps, towards 0.12 eV/Å. Atoms tagged 0 stayed where the potentials put them, and those tagged 2 moved as one body. The undoped stacks' and crystalline oxides' values were calculated beforehand in our DFT code, with the same PAW files. A threshold shift is the vacuum step of a blank, which is the same stack with a layer of HfO₂, less this stack's. The learned potential is poor for open 4f shells, so it melted Y in place of Tb, and only the DFT relaxation tells the two apart. There Tb is trivalent, with its 4f electrons held in the core, so their levels are left out of the gap.", "check_against_measurements": "This method missed its check: for six elements, differences between mean shifts were 0.32 V off, where 0.25 was allowed and predicting no change gives 0.44. That supports a large change's direction, and not its size. The other quantities are unchecked. No measured shift was compared for Tb. No measured shift was compared for W.", "limits": "There is no silicon channel, gate metal or fixed charge, and the layer was put at the interface by hand. The potentials have no explicit long-range electrostatics. PET-MAD's energies favour large dipoles more than r²SCAN's do, so it probably exaggerates differences between layers. The slab's free faces can set its gap. The melt's height is fixed by an assumed volume for each oxide, which the added thickness mostly repeats.", "note": "This is one small glass. Its step scatters from glass to glass by 0.6 to 1.2 V, depending on the layer, so only the mean of many is a prediction. A state's shares are as our DFT code divides it among the atoms, and another division would give other shares.", "caution": "Some of these results are doubtful; see the notes after them.", "zero_of_the_shifts": "The blank only adds HfO₂ to HfO₂, which should shift nothing, yet its vacuum step lies 0.26 ± 0.05 V from that of the stack with no layer, for an unknown cause. So the zero of these shifts is unsure by about that much, and those from the blank were mostly more negative than the measured ones. This layer's mean shift is negative from the blank and positive from the stack with no layer, so the calculation doesn't show which way it moves a threshold.", "threshold_shift_of_all_cells_V": {"mean": -0.208, "standard_error": 0.063, "cells": 125, "mean_from_the_stack_with_no_layer": 0.048}, "r2SCAN": {"vacuum_step_hafnia_less_silica_eV": -0.181, "slab_gap_eV": 2.494, "highest_filled_state_shares": {"O": 0.94, "Si": 0.0, "Hf": 0.05, "Tb": 0.0, "W": 0.0}, "lowest_empty_state_shares": {"O": 0.4, "Si": 0.01, "Hf": 0.0, "Tb": 0.01, "W": 0.57}, "threshold_shift_V": -0.835, "largest_force_left_eV_per_angstrom": 0.119, "dopants": {"Tb": {"effective_coordination_number": 5.06, "oxygen_bond_angstrom": 2.266, "share_of_its_oxygens_on_Si": 0.19, "share_of_its_oxygens_on_Hf": 0.57}, "W": {"effective_coordination_number": 4.38, "oxygen_bond_angstrom": 1.814, "share_of_its_oxygens_on_Si": 0.18, "share_of_its_oxygens_on_Hf": 0.41}}, "Si_O_Si_bridges": 45, "oxygens_on_one_Si": 6, "O_O_bonds": 0}, "structure_from_the_learned_potentials": {"cell_angstrom": [10.5, 10.5, 30.0], "elements": "O Si O O O Si Si Si Si O O Si O O O O Si O O O O O O Si O Si O O O O O Si O O O O Si O O Si O O Si O Si Si O O O Si Si Si Si O Si Si O Si O O O Si Si O O O O O O O O O O Hf O O O Hf Hf Hf O O O Hf O O O O Hf Hf Hf Hf O Hf Hf O O O O O Hf Hf O O O Hf Hf Hf O O O O O O O Hf O O O O O O O Hf O O Hf Hf Hf O O Hf O O O O Hf O O O O O O Hf Tb O O O W O O O W O W O O O O O O W O O Tb Tb O Tb O O", "tags": "10011101111111000001100011010111011110101011100001010001110100000111000122221112212121111111212211222121222122221112111221121212211122112211221211111111111111111111111111", "positions_angstrom": [[4.586, 10.212, 11.882], [4.524, 10.298, 5.838], [1.972, 4.996, 6.384], [3.134, 10.397, 9.786], [2.526, 3.631, 10.924], [1.601, 0.782, 13.55], [3.104, 3.962, 6.954], [9.646, 7.391, 11.972], [5.681, 9.143, 11.217], [1.017, 8.407, 10.164], [8.722, 6.553, 12.969], [1.803, 7.435, 11.227], [1.801, 0.156, 12.054], [7.401, 3.09, 10.587], [4.598, 0.019, 7.476], [3.506, 0.895, 5.174], [0.924, 6.164, 6.849], [7.426, 4.479, 6.231], [9.435, 8.549, 8.548], [2.438, 4.609, 13.566], [7.048, 9.844, 11.59], [1.912, 10.171, 6.779], [0.801, 6.593, 8.418], [9.848, 1.529, 6.182], [0.708, 7.183, 12.417], [7.811, 5.25, 13.486], [3.828, 8.836, 5.614], [8.738, 1.265, 12.111], [4.62, 3.964, 6.287], [0.127, 9.758, 19.016], [4.614, 5.234, 10.736], [10.419, 7.58, 9.313], [3.237, 8.404, 8.132], [6.433, 2.007, 12.967], [6.328, 5.378, 12.796], [2.268, 6.115, 10.47], [3.048, 9.96, 11.343], [7.57, 10.186, 7.431], [6.602, 0.122, 16.639], [2.565, 8.672, 6.658], [9.381, 9.04, 12.127], [9.697, 3.078, 6.589], [7.731, 2.572, 12.123], [5.688, 7.594, 11.652], [5.883, 6.004, 11.376], [2.15, 1.126, 6.057], [9.974, 0.565, 7.495], [9.91, 5.659, 6.465], [6.497, 2.114, 6.818], [3.192, 4.852, 10.053], [7.138, 0.727, 6.247], [8.567, 10.308, 11.413], [8.919, 4.444, 6.937], [8.658, 4.427, 8.555], [4.135, 9.626, 8.76], [7.327, 4.334, 9.503], [5.415, 9.137, 9.61], [2.57, 3.407, 12.552], [6.092, 4.233, 8.433], [3.028, 8.359, 11.669], [2.488, 2.455, 6.953], [8.942, 10.105, 8.313], [6.124, 3.7, 6.89], [1.508, 7.546, 6.175], [8.492, 1.073, 5.403], [7.086, 5.712, 10.321], [8.845, 0.099, 9.85], [9.506, 6.855, 10.452], [3.309, 4.565, 8.419], [6.03, 0.002, 5.302], [0.724, 1.404, 5.325], [1.382, 2.395, 13.235], [3.707, 2.844, 23.008], [5.457, 3.96, 23.289], [0.21, 5.37, 22.807], [5.451, 5.331, 24.758], [5.763, 6.968, 20.994], [7.402, 0.235, 20.695], [7.034, 5.4, 20.618], [7.21, 1.377, 24.398], [7.208, 0.121, 22.816], [2.635, 5.179, 19.068], [1.956, 0.081, 24.77], [8.855, 2.959, 19.341], [7.205, 8.094, 22.999], [10.386, 6.87, 19.389], [4.736, 9.902, 18.602], [9.503, 7.164, 16.991], [0.627, 5.895, 17.658], [3.695, 10.086, 20.452], [0.489, 5.437, 20.752], [2.175, 3.014, 19.203], [3.696, 5.371, 22.807], [0.254, 0.83, 17.587], [8.961, 3.959, 23.292], [8.954, 5.334, 24.759], [1.877, 9.721, 21.186], [5.366, 4.414, 21.074], [8.963, 0.082, 24.768], [5.458, 0.082, 24.772], [5.455, 9.212, 23.299], [3.782, 6.155, 20.737], [3.704, 0.12, 22.815], [2.08, 10.285, 16.92], [0.21, 2.844, 23.009], [3.701, 6.622, 24.392], [1.958, 3.962, 23.295], [0.126, 0.188, 20.785], [0.209, 0.122, 22.811], [0.204, 8.096, 23.002], [5.461, 2.524, 24.818], [1.95, 7.775, 24.822], [0.163, 4.282, 18.954], [3.788, 8.083, 19.992], [5.602, 9.688, 21.108], [3.709, 1.375, 24.398], [8.943, 4.448, 21.079], [7.625, 6.939, 19.216], [7.496, 4.341, 18.796], [1.96, 2.524, 24.826], [5.455, 7.772, 24.82], [1.791, 3.828, 21.103], [7.781, 5.306, 15.045], [7.202, 6.625, 24.388], [1.951, 6.608, 21.282], [7.2, 5.37, 22.803], [5.813, 8.163, 19.298], [8.956, 9.212, 23.295], [0.21, 1.373, 24.399], [2.536, 5.264, 16.491], [7.591, 8.655, 14.796], [9.175, 8.387, 18.606], [7.212, 2.845, 23.005], [8.951, 7.774, 24.819], [9.022, 9.432, 21.157], [4.115, 3.347, 18.006], [1.953, 9.212, 23.296], [3.703, 8.095, 23.008], [3.454, 1.469, 19.663], [5.373, 5.177, 16.362], [1.954, 5.332, 24.769], [8.959, 2.525, 24.825], [9.002, 1.538, 20.853], [0.204, 6.626, 24.392], [1.366, 3.709, 15.319], [3.083, 0.632, 14.255], [2.078, 7.559, 17.588], [6.402, 7.881, 17.106], [6.215, 9.162, 15.783], [0.394, 0.247, 14.435], [9.198, 2.017, 17.663], [8.419, 3.824, 12.902], [4.054, 5.074, 17.512], [9.544, 9.782, 16.852], [2.569, 8.701, 16.335], [3.938, 2.523, 12.744], [5.526, 10.188, 14.276], [4.934, 6.185, 18.702], [4.308, 8.551, 15.798], [7.456, 9.485, 19.111], [1.579, 2.448, 17.19], [4.887, 1.372, 13.888], [6.864, 1.754, 19.49], [5.048, 2.11, 15.441], [5.304, 1.413, 18.077], [9.814, 8.888, 15.016], [1.491, 8.239, 15.027], [7.542, 5.789, 17.07], [10.393, 4.837, 16.214], [0.664, 1.674, 19.494]]}, "structure_after_r2SCAN": {"cell_angstrom": [10.5, 10.5, 30.0], "elements": "O Si O O O Si Si Si Si O O Si O O O O Si O O O O O O Si O Si O O O O O Si O O O O Si O O Si O O Si O Si Si O O O Si Si Si Si O Si Si O Si O O O Si Si O O O O O O O O O O Hf O O O Hf Hf Hf O O O Hf O O O O Hf Hf Hf Hf O Hf Hf O O O O O Hf Hf O O O Hf Hf Hf O O O O O O O Hf O O O O O O O Hf O O Hf Hf Hf O O Hf O O O O Hf O O O O O O Hf Tb O O O W O O O W O W O O O O O O W O O Tb Tb O Tb O O", "tags": "10011101111111000001100011010111011110101011100001010001110100000111000122221112212121111111212211222121222122221112111221121212211122112211221211111111111111111111111111", "positions_angstrom": [[4.717, 10.211, 11.888], [4.524, 10.298, 5.838], [1.972, 4.996, 6.384], [3.175, 10.401, 9.834], [2.702, 3.673, 10.89], [2.005, 1.078, 13.679], [3.104, 3.962, 6.954], [9.717, 7.494, 11.986], [5.786, 9.176, 11.182], [1.073, 8.425, 10.148], [8.748, 6.702, 12.961], [1.867, 7.474, 11.233], [2.029, 0.269, 12.252], [7.472, 3.085, 10.508], [4.598, 0.019, 7.476], [3.506, 0.895, 5.174], [0.924, 6.164, 6.849], [7.426, 4.479, 6.231], [9.435, 8.549, 8.548], [2.738, 4.937, 13.375], [7.162, 9.888, 11.513], [1.912, 10.171, 6.779], [0.801, 6.593, 8.418], [9.848, 1.529, 6.182], [0.775, 7.248, 12.436], [7.999, 5.291, 13.407], [3.828, 8.836, 5.614], [8.914, 1.342, 12.047], [4.62, 3.964, 6.287], [0.856, 10.216, 18.839], [4.695, 5.34, 10.712], [10.45, 7.605, 9.321], [3.237, 8.404, 8.132], [6.742, 2.3, 12.968], [6.474, 5.386, 12.783], [2.328, 6.165, 10.449], [3.167, 10.007, 11.417], [7.57, 10.186, 7.431], [7.272, 0.586, 16.444], [2.565, 8.672, 6.658], [9.538, 9.153, 12.061], [9.697, 3.078, 6.589], [7.988, 2.701, 12.017], [5.82, 7.635, 11.65], [5.986, 6.045, 11.387], [2.15, 1.126, 6.057], [9.974, 0.565, 7.495], [9.91, 5.659, 6.465], [6.497, 2.114, 6.818], [3.28, 4.924, 10.029], [7.138, 0.727, 6.247], [8.673, 10.38, 11.38], [8.919, 4.444, 6.937], [8.658, 4.427, 8.555], [4.135, 9.626, 8.76], [7.338, 4.353, 9.485], [5.439, 9.138, 9.583], [2.891, 3.628, 12.511], [6.092, 4.233, 8.433], [3.072, 8.407, 11.699], [2.488, 2.455, 6.953], [8.942, 10.105, 8.313], [6.124, 3.7, 6.89], [1.508, 7.546, 6.175], [8.492, 1.073, 5.403], [7.151, 5.735, 10.293], [8.905, 0.165, 9.811], [9.566, 6.902, 10.484], [3.309, 4.565, 8.419], [6.03, 0.002, 5.302], [0.724, 1.404, 5.325], [1.758, 2.645, 13.265], [4.489, 3.376, 22.831], [6.239, 4.493, 23.112], [0.992, 5.903, 22.63], [6.232, 5.864, 24.581], [6.496, 7.476, 20.84], [8.159, 0.756, 20.534], [7.792, 5.914, 20.457], [7.992, 1.91, 24.222], [7.99, 0.653, 22.64], [3.219, 5.724, 18.857], [2.738, 0.614, 24.594], [9.586, 3.452, 19.178], [7.986, 8.627, 22.823], [11.081, 7.321, 19.221], [5.485, 10.419, 18.431], [10.178, 7.7, 16.814], [1.285, 6.355, 17.546], [4.464, 10.63, 20.278], [1.263, 5.922, 20.589], [2.881, 3.501, 18.996], [4.477, 5.904, 22.63], [0.922, 1.261, 17.369], [9.742, 4.492, 23.115], [9.736, 5.867, 24.582], [2.657, 10.259, 21.011], [6.143, 4.918, 20.894], [9.744, 0.614, 24.592], [6.239, 0.615, 24.595], [6.236, 9.745, 23.122], [4.524, 6.692, 20.58], [4.486, 0.652, 22.638], [2.815, 10.714, 16.898], [0.991, 3.377, 22.833], [4.482, 7.155, 24.216], [2.74, 4.494, 23.119], [0.898, 0.668, 20.592], [0.991, 0.654, 22.634], [0.985, 8.628, 22.826], [6.243, 3.057, 24.642], [2.732, 8.307, 24.645], [0.887, 4.714, 18.811], [4.532, 8.626, 19.852], [6.36, 10.221, 20.944], [4.49, 1.908, 24.222], [9.701, 4.952, 20.907], [8.339, 7.428, 19.064], [8.241, 4.844, 18.61], [2.742, 3.057, 24.649], [6.237, 8.304, 24.644], [2.585, 4.332, 20.909], [8.119, 5.163, 14.958], [7.984, 7.157, 24.211], [2.694, 7.131, 21.109], [7.982, 5.903, 22.626], [6.533, 8.665, 19.145], [9.737, 9.745, 23.118], [0.991, 1.906, 24.222], [3.022, 5.67, 16.311], [8.166, 9.068, 14.627], [9.846, 8.892, 18.5], [7.993, 3.378, 22.828], [9.732, 8.307, 24.643], [9.784, 9.925, 20.972], [4.812, 3.939, 17.783], [2.735, 9.745, 23.119], [4.485, 8.628, 22.832], [4.229, 2.014, 19.452], [5.887, 5.935, 16.14], [2.736, 5.865, 24.592], [9.74, 3.058, 24.649], [9.787, 2.028, 20.661], [0.985, 7.159, 24.216], [1.7, 4.161, 15.23], [3.513, 0.904, 14.295], [2.756, 7.992, 17.412], [7.141, 8.351, 17.001], [6.846, 9.586, 15.688], [0.878, 0.739, 14.754], [9.926, 2.508, 17.498], [8.716, 4.005, 12.639], [4.624, 5.655, 17.305], [10.064, 10.242, 16.821], [3.232, 9.164, 16.187], [4.279, 2.804, 12.739], [5.992, 10.561, 14.192], [5.538, 6.685, 18.559], [4.974, 8.897, 15.72], [8.168, 9.993, 18.97], [2.238, 2.906, 16.959], [5.254, 1.704, 13.933], [7.614, 2.273, 19.342], [5.462, 2.476, 15.461], [6.026, 1.964, 17.91], [10.374, 9.23, 15.05], [2.125, 8.771, 14.869], [8.347, 6.162, 16.841], [10.745, 5.335, 16.22], [1.456, 2.112, 19.271]]}, "notes_on_the_results": {"known_limit": "Where our DFT code holds a lanthanide's 4f shell in the core, it uses pslibrary's PAW files with an added f projector. That projector was set by agreement with VASP, so a repeat in VASP isn't wholly independent. "}, "run_times": ["melt and quench of 2 cells with the learned potential PET-MAD, 64 runs (170 atoms): 2,822 to 5,839 s each on 4 vCPUs (AMD EPYC, Intel Xeon).", "r²SCAN relaxation in our DFT code, 128 runs (170 atoms): 163 to 1,241 s each on 16 vCPUs (AMD EPYC, Intel Xeon).", "HSE06 single point in our DFT code, 3 runs (170 atoms): 606 to 1,069 s each on 16 vCPUs (AMD EPYC, Intel Xeon)."]}